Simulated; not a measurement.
{"formula": "Fe3Si", "space_group": "Fm-3m", "property": "orbital make-up of the electronic states", "method": {"name": "r²SCAN, with Löwdin's projections of the states", "program": "our DFT code", "known_error": "In our tests on 61 crystals, our DFT code and VASP agreed within 0.05 eV on a centre and 1 point on a share nine times in ten, but another choice of orbitals often changes a share by 10 to 60% of itself, and typically moves a centre by 0.1 eV, or by 0.3 for an early metal's d and 0.7 for a metal's p."}, "notes": ["Our DFT code projects the states on free atoms' orbitals, made orthogonal by Löwdin's method, and our own script averages over energy, so counts and shares are approximate.", "A shell's centre is the mean energy of the middle 80% of its filled states, over all its element's atoms, and its marks are the means around their 10% and 90% points. Its count includes its share of the bonds, so a formally empty shell has one too.", "Energies are from the Fermi level, and states are counted down to −12 eV, or −17 for Si 3p. A shell may have gaps between its marks, so its centre is a mean and needn't be a level. Weight in a distant band can pull a mark far out, and the centre too.", "Densities of states are of both spins, and are converged to about 5%, except beside narrow peaks and in dips. Those at the Fermi level are averaged over about 0.1 eV, so beside a steep edge they take in its tail.", "The rest of the states lies in shells that aren't named, such as most elements' outer s, or in no orbital, as between the atoms. Most metals' empty p shells aren't projected on, so their neighbours' counts and shares take in part of that weight.", "The remaining notes are on the crystal's structure and ground state.", "A real form can lie above another if it is made at high pressure or temperature. DFT can also misrank two forms, as r²SCAN puts rutile above anatase, and hcp Co above bcc.", "r²SCAN puts the magnetic metals Cr, Fe and Co too low in energy beside many of their compounds, so one that has been made can seem unstable, most of all where that element is among its competing phases.", "r²SCAN can give a metal moments that are too large, or that the real one lacks, and can choose the wrong order."], "structure": {"cell": {"a": 5.621}, "sites": [["Fe", "4a", 0, 0, 0], ["Fe", "8c", 0.25, 0.25, 0.25], ["Si", "4b", 0.5, 0.5, 0.5]], "relaxed_in": "r²SCAN", "starting_structure": "a calculated one from the Open Quantum Materials Database"}, "values": {"filled_shells": {"Fe 3d": {"electrons_per_atom": 6.9, "centre_eV": -2.49, "lower_mark_eV": -4.8, "upper_mark_eV": -0.7}, "Si 3p": {"electrons_per_atom": 3.2, "centre_eV": -4.74, "lower_mark_eV": -6.8, "upper_mark_eV": -1.9}}, "states_at_the_fermi_level_per_eV_per_atom": 0.69, "mean_states_per_eV_per_atom_in_ranges_from_the_fermi_level": {"−1.5 to 0 eV": 1.04, "−0.3 to 0 eV": 0.82, "0 to 0.3 eV": 0.65, "0 to 1.5 eV": 0.44}, "shares_at_the_fermi_level_percent": {"Fe 3d": 83, "Si 3p": 8, "the rest": 9}, "states_at_the_fermi_level_per_eV_per_atom_of_its_element": {"Fe 3d": 0.76, "Si 3p": 0.21}}, "ground_state": {"method": "r²SCAN", "program": "our DFT code", "energy_above_hull_meV_per_atom": 15, "magnetic_order": "ferromagnetic"}, "notes_on_the_results": {"notes": ["Within 1.5 eV of the Fermi level the density of states, per eV and atom and averaged over about 0.1 eV, is highest (2.04) at −1.35 eV. It stays above half of that from −2.43 to −1.12 eV, which reaches beyond those 1.5 eV. Within 1.5 eV of the Fermi level it is lowest (0.18) at +1.10 eV.", "The remaining notes are on the crystal's structure and ground state.", "The crystal's relaxation began in space group I4/mmm with 4 atoms in the primitive cell, and ended within 0.03 Å of the higher symmetry of space group Fm-3m.", "The crystal lies 15 meV per atom above another structure of this formula, one from our own calculations in space group Pm-3n."]}, "run_times": {"this_property": ["Our DFT code, r²SCAN single point with density of states (4 atoms, 13×13×13 k-mesh, 23×23×23 k-mesh for the density of states, spin-polarised): 45 s on 16 vCPUs (Intel Xeon)."]}}